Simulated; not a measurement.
{"formula": "YRh2PdGa4", "space_group": "R-3m", "property": "orbital make-up of the electronic states", "method": {"name": "r²SCAN, with Löwdin's projections of the states", "program": "our DFT code", "known_error": "In our tests on 61 crystals, our DFT code and VASP agreed within 0.05 eV on a centre and 1 point on a share nine times in ten, but another choice of orbitals often changes a share by 10 to 60% of itself, and typically moves a centre by 0.1 eV, or by 0.3 for an early metal's d and 0.7 for a metal's p."}, "notes": ["Our DFT code projects the states on free atoms' orbitals, made orthogonal by Löwdin's method, and our own script averages over energy, so counts and shares are approximate.", "A shell's centre is the mean energy of the middle 80% of its filled states, over all its element's atoms, and its marks are the means around their 10% and 90% points. Its count includes its share of the bonds, so a formally empty shell has one too.", "Energies are from the Fermi level, and states are counted down to −12 eV, or −17 for Y 4d, Ga 4s and Ga 4p. A shell may have gaps between its marks, so its centre is a mean and needn't be a level. Weight in a distant band can pull a mark far out, and the centre too.", "Densities of states are of both spins, and are converged to about 5%, except beside narrow peaks and in dips. Those at the Fermi level are averaged over about 0.1 eV, so beside a steep edge they take in its tail.", "The rest of the states lies in shells that aren't named, such as most elements' outer s, or in no orbital, as between the atoms. Most metals' empty p shells aren't projected on, so their neighbours' counts and shares take in part of that weight.", "The d shell of Y is wide enough to take in part of the neighbours' states, so its weight in the filled states and at the Fermi level can be too high."], "values": {"filled_shells": {"Y 4d": {"electrons_per_atom": 2.1, "centre_eV": -2.22, "lower_mark_eV": -6.4, "upper_mark_eV": -0.4}, "Rh 4d": {"electrons_per_atom": 8.4, "centre_eV": -2.78, "lower_mark_eV": -5.1, "upper_mark_eV": -1.3}, "Pd 4d": {"electrons_per_atom": 9.2, "centre_eV": -4.13, "lower_mark_eV": -6.3, "upper_mark_eV": -2.2}, "Ga 4s": {"electrons_per_atom": 1.1, "centre_eV": -7.19, "lower_mark_eV": -9.6, "upper_mark_eV": -2.8}, "Ga 4p": {"electrons_per_atom": 2.1, "centre_eV": -3.75, "lower_mark_eV": -8.0, "upper_mark_eV": -0.8}}, "states_at_the_fermi_level_per_eV_per_atom": 0.43, "mean_states_per_eV_per_atom_in_ranges_from_the_fermi_level": {"−1.5 to 0 eV": 0.4, "−0.3 to 0 eV": 0.39, "0 to 0.3 eV": 0.41, "0 to 1.5 eV": 0.42}, "shares_at_the_fermi_level_percent": {"Rh 4d": 35, "Ga 4p": 32, "Y 4d": 14, "Pd 4d": 8, "Ga 4s": 5, "the rest": 6}, "states_at_the_fermi_level_per_eV_per_atom_of_its_element": {"Y 4d": 0.48, "Rh 4d": 0.6, "Pd 4d": 0.26, "Ga 4s": 0.045, "Ga 4p": 0.28}}, "structure": {"cell": {"a": 4.217, "c": 25.799}, "sites": [["Y", "3a", 0, 0, 0], ["Rh", "6c", 0, 0, 0.2322], ["Pd", "3b", 0, 0, 0.5], ["Ga", "6c", 0, 0, 0.1289], ["Ga", "6c", 0, 0, 0.399]], "relaxed_in": "r²SCAN", "starting_structure": "a calculated one from the Alexandria database"}, "ground_state": {"method": "r²SCAN", "program": "our DFT code", "energy_above_hull_meV_per_atom": 98, "magnetic_order": "none"}, "notes_on_the_results": {"notes": ["Within 1.5 eV of the Fermi level the density of states, per eV and atom and averaged over about 0.1 eV, is highest (0.61) at +0.80 eV. Within 1.5 eV of the Fermi level it is lowest (0.25) at the upper end of that range."]}, "run_times": {"this_property": ["Our DFT code, r²SCAN single point with density of states (8 atoms, 10×10×10 k-mesh, 18×18×18 k-mesh for the density of states): 45 s on 16 vCPUs (Intel Xeon)."]}}